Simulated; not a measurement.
{"formula": "RbNpSe2", "space_group": "R-3m", "property": "relaxed structure and formation energy", "method": {"name": "r²SCAN+rVV10", "program": "dft", "known_error": "On compounds of Pa to Cm in our tests, with or without rVV10, it missed over 50 measured formation enthalpies by 0.07 to 0.08 eV per atom and 147 volumes by 2.2% on average."}, "notes": ["A learned potential took the relaxation's first steps, and DFT finished it. No distortion of lower symmetry was looked for, except any that an order of spins or orbitals brings, so the crystal may be unstable against one.", "The values with spin–orbit coupling rest on a further run, with no atom moved and the spins started along c. All the others leave it out. With Pa to Cm we haven't tested the coupling's effect on the formation energy against measurement, and it can differ much between functionals and between programs.", "The hull is built from a list of measured and predicted phases of these elements, in the same method. Most of those were relaxed by a learned potential and then loosely by DFT, which in a few left the potential's cell as it was.", "In our tests the cohesive energies of Th to Cm missed by up to 1 eV per atom.", "The formation energy is relative to bcc Rb, α-Np and trigonal Se.", "Our list of phases has no other structure of this formula, so none was compared.", "A partly filled 5f shell has several states in r²SCAN, and a calculation can end in one that is up to 0.1 eV per atom above the lowest, with another gap and another ranking of the magnetic orders.", "The moments on neptunium are the spins alone, without the orbital moment, which opposes the spin and is usually as large or larger. The real moments on neptunium, and their order, may be quite different, or they may vanish.", "Neptunium has no stable isotope, so this crystal is radioactive.", "Its two gaps alone don't show whether spin–orbit coupling has inverted the bands.", "With spin–orbit coupling a gap in r²SCAN+rVV10 is usually too narrow, unless the bands are inverted, so it needn't be nearer the real one than the gap without.", "r²SCAN+rVV10 can choose the wrong magnetic order, or give one to a crystal that really has none."], "caution": "Some of these results are doubtful; see the notes after them.", "values": {"formation_energy_eV_per_atom": -1.797, "energy_above_hull_meV_per_atom": 0, "cohesive_energy_eV_per_atom": 4.58, "band_gap_eV": 0.66, "gap_is_direct": false, "least_direct_gap_eV": 0.78, "density_g_per_cm3": 6.22, "volume_Å3_per_atom": 32.05, "magnetic_order": "ferromagnetic", "kind_of_order_is_decided_in_this_method": false, "net_moment_μB_per_formula_unit": 4.0, "formation_energy_with_spin_orbit_eV_per_atom": -1.744, "band_gap_with_spin_orbit_eV": 0.36, "dimensions_of_bonding": 3, "is_polar": false, "nearest_neighbours_Å": {"Np–Se": 2.97, "Rb–Se": 3.43}, "neighbours": {"Rb": "6 Se at 3.43 Å [RbSe₆ octahedron, angles 78 to 102°]", "Np": "6 Se at 2.97 Å [NpSe₆ octahedron, angles 86 to 94°]", "Se": "3 Np at 2.97 Å and 3 Rb at 3.43 Å"}, "lowest_mixture_of_other_formulas": [{"formula": "Rb2Np3Se6", "space_group": "C2/m", "share_of_atoms": 0.688, "formation_energy_eV_per_atom": -1.746, "structure_is_from": "Alexandria"}, {"formula": "Rb2Se", "space_group": "Pnma", "share_of_atoms": 0.188, "formation_energy_eV_per_atom": -1.264, "structure_is_by_analogy": true}, {"formula": "NpSe", "space_group": "Fm-3m", "share_of_atoms": 0.125, "formation_energy_eV_per_atom": -1.742, "structure_is_from": "the Materials Project"}], "energy_above_that_mixture_meV_per_atom": -142}, "structure": {"cell": {"a": 4.328, "c": 23.714}, "sites": [["Rb", "3a", 0, 0, 0], ["Np", "3b", 0, 0, 0.5], ["Se", "6c", 0, 0, 0.234]], "relaxed_in": "r²SCAN+rVV10", "before_relaxation": {"source": "a calculated one from the Alexandria database", "space_group": "R-3m", "cell": {"a": 4.288, "c": 24.001}, "sites": [["Rb", "3a", 0, 0, 0], ["Np", "3b", 0, 0, 0.5], ["Se", "6c", 0, 0, 0.2319]]}}, "notes_on_the_results": {"notes": ["Through its 6 Se, Np shares edges with 6 Np. That count leaves out Rb.", "The Rb₂Se in the mixture lies 3 meV per atom below a measured form, which is in space group Fm-3m (COD 1535077).", "The relaxed crystal is itself among the listed phases, one from Alexandria.", "The magnetic order is undecided, since the lowest states are too close to rank with confidence.", "A distortion to a lower symmetry strains the crystal by up to 0.2%, which is averaged out in the structure that is given.", "The band gap is indirect, from Γ to the zone-boundary point k = (0, 0.5, 1). Both edges of the gap belong to the majority spin. The least direct gap within one spin lies at the zone-boundary point k = (0, 0.5, 1). r²SCAN puts the filled 5f levels of neptunium too high and the empty ones too low, so the real gap may be much wider than r²SCAN's. Here k is in the reciprocal axes of the conventional cell."]}, "run_times": {"relaxation_and_ground_state": ["The learned potential PET-OMat, first guess at the structure, which DFT may not use (4 atoms): 8 s on 4 vCPUs (AMD EPYC).", "r²SCAN+rVV10 single point, 11 runs (spin-polarised): from 21 s (4 atoms, 108 k-points, light settings) to 2.9 min (4 atoms, 300 k-points) on 4 vCPUs (Intel Xeon), summing to 9.2 min.", "r²SCAN+rVV10 single point, 9 runs (spin-polarised): from 16 s (8 atoms, 128 k-points, light settings) to 3.6 min (8 atoms, 150 k-points) on 16 vCPUs, summing to 10 min.", "r²SCAN+rVV10 relaxation (4 atoms, 196 k-points, spin-polarised, 7 steps): 2.5 min on 4 vCPUs (Intel Xeon).", "r²SCAN+rVV10 relaxation, 5 runs (spin-polarised): from 26 s (4 atoms, 392 k-points, 2 steps) to 1.7 min (8 atoms, 80 k-points, 5 steps) on 16 vCPUs, summing to 6.0 min.", "r²SCAN+rVV10 single point with band energies, 2 runs (4 atoms, 300 k-points, spin-polarised): 46 s (bands at 312 k-points) and 54 s (bands at 45 k-points) on 16 vCPUs (Intel Xeon).", "r²SCAN+rVV10 single point with band energies (4 atoms, 100 k-points, bands at 11 k-points, spin-polarised): 75 s on 4 vCPUs (Intel Xeon).", "r²SCAN+rVV10+SOC single point with band energies, 2 runs (4 atoms, 100 k-points): 86 s (with a search for the band edges over many further k-points) and 2.6 min (bands at 11 k-points) on 16 vCPUs.", "Together these used 6.8 vCPU-hours."]}}